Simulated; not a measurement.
{"formula": "Cs2AgCeBr6", "space_group": "Fm-3m", "property": "magnetic ordering temperature, exchange couplings and magnons", "method": {"name": "r²SCAN+U (U = 1 eV on Ce) fit to collinear orders' energies, with a classical Monte Carlo", "program": "The DFT code and UppASD 6.0.2", "known_error": "Our tests had too few crystals with such spins to give its error."}, "notes": ["These values belong to the calculated collinear order, which may well not be the real one, and another order would have others.", "The couplings are from the energies of collinear orders, with the relaxed crystal held. 8 runs were made, in cells of up to 40 atoms. The k-meshes have 9 to 18 points.", "The Curie–Weiss temperature is much rougher than an ordering temperature, and can have the wrong sign where couplings compete.", "With the same couplings, quantum spins S would have mean-field and Curie–Weiss temperatures (S + 1)/S times as large as these classical ones.", "With a U the couplings and magnons may still be too strong. Classical spins order too low, which can hide that in the temperature.", "The remaining notes are on the crystal's structure and ground state.", "In our tests on UO₂, CeO₂ and CeF₃, the gap in r²SCAN+U was about 1 to 3 eV too narrow (against the measured gaps in Chen and Kaltsoyannis, J. Phys. Chem. C 126, 11426, 2022; Lukens et al., Chemical Science, 2023; and Itoh et al., Journal of Luminescence, 2009).", "r²SCAN+U can choose the wrong magnetic order, or give one to a crystal that really has none."], "caution": "Some of these results are doubtful; see the notes after them.", "values": {"curie_temperature_K": null}, "structure": {"cell": {"a": 11.468}, "sites": [["Cs", "8c", 0.25, 0.25, 0.25], ["Ag", "4a", 0, 0, 0], ["Ce", "4b", 0.5, 0.5, 0.5], ["Br", "24e", 0.2477, 0, 0]], "relaxed_in": "r²SCAN+U (U = 1 eV on Ce)", "starting_structure": "a calculated one from the Materials Project"}, "ground_state": {"method": "r²SCAN+U", "program": "dft", "energy_above_hull_meV_per_atom": 6, "magnetic_order": "ferromagnetic", "kind_of_order_is_decided_in_this_method": false}, "notes_on_the_results": {"notes": ["Because of the f moments of Ce, none of the figures below is given as a value.", "They are fitted to E = −Σ J e·e over pairs of unit vectors, so a positive J favours parallel spins. There is 1 coupling, out to 8.1 Å, which takes in those of longer bonds. The fit misses the energies by 0.01 meV per spin, where those energies span 0.15 meV per spin. The spins are Ce 1.0 μB, by the orders' net moments. Spin–orbit coupling is left out, and the functional describes the f moments of Ce badly, so what follows may be far from the truth. One of the orders lies 0.15 meV per spin below the calculated order.", "The chief couplings in meV, each with the first atom's number of such neighbours: Ce–Ce −0.02 (12 at 8.11 Å).", "All of one atom's couplings add up to: Ce −0.22 meV.", "Cooled in UppASD, the model ends in a spiral or canted state, 0.15 meV per spin below this order. In that state the Ce–Ce pairs at 8.11 Å that are parallel in this order have a mean cosine of −0.33.", "In a classical Monte Carlo (UppASD) the cooled state orders at 0.10 K, against 0.29 K in mean field. That state isn't the collinear order that was calculated. In one direction its order has next to no stiffness, since its layers or chains are hardly coupled or since couplings cancel, and a lone layer or chain of such spins never quite orders. So the Monte Carlo's figure is only an estimate: the temperature at which the order spreads across the finite sample that was simulated, or across one of its layers. Whether and where the real crystal orders would depend on its anisotropy and on quantum fluctuations, which are left out. The Curie–Weiss temperature is −0.87 K for these classical spins.", "The remaining notes are on the crystal's structure and ground state.", "The magnetic order is undecided, since the lowest states are too close to rank with confidence. The spins lie 8.1 Å or more apart and hardly couple, so they would be paramagnetic at all but the lowest temperatures."]}, "run_times": {"this_property": ["r²SCAN+U single point, 4 runs (20 atoms, spin-polarised): from 27 s (18 k-points) to 2.3 min (16 k-points) on 4 vCPUs, summing to 6.1 min.", "r²SCAN+U single point, 4 runs (40 atoms, 9 k-points, spin-polarised): 43 to 83 s each on 16 vCPUs (Intel Xeon), summing to 4.2 min.", "UppASD, classical Heisenberg Monte Carlo temperature scan with the model's ground state (1 spin and 6 couplings per cell, supercells of some thousands of spins): 31 s on 16 vCPUs (AMD EPYC).", "Together these used 1.7 vCPU-hours."]}}